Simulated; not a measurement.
{"formula": "Ba6SbB3S12", "space_group": "P2_1/c", "property": "relaxed structure and ground state", "method": {"name": "HSEsol", "program": "dft", "in_general": "The crystal is relaxed with density functional theory in a plane-wave PAW code, using HSEsol, a hybrid of PBEsol with a quarter of exact exchange at short range, with spin. DFT starts from a learned potential's guess (PET-MAD or PET-OMat) where that lies near the starting structure, and from the starting structure too where the guess goes far. A few collinear magnetic orders are tried wherever a moment survives, and the relaxation keeps the starting symmetry unless such an order lowers it. All this is at 0 K, for perfectly ordered crystals, without zero-point energy, spin–orbit coupling, a Hubbard U or long-range dispersion forces. Here r²SCAN relaxes each crystal first and searches its magnetic orders. HSEsol then relaxes it again on a coarser k-mesh, and its energy is corrected to the usual mesh by the change that r²SCAN shows between the two. In HSE06, where we tested it, that leaves an error of about 2 meV per atom in an insulator, and up to 20 in a metal. Where both functionals give a crystal no moments and a gap of over 0.15 eV, and r²SCAN shows that the coarser mesh displaces its structure, that is corrected in the same way.", "caveats": ["HSEsol keeps HSE06's screening length, which HSE06's authors chose partly by its agreement with 13 solids' measured band gaps, and this crystal may have been among them."]}, "values": {"volume_Å3_per_atom": 24.87, "density_g_per_cm3": 4.14, "formation_energy_eV_per_atom": -1.579, "band_gap_eV": 3.25, "least_direct_gap_eV": 3.27, "magnetic_order": "none"}, "structure": {"cell": {"a": 12.807, "b": 20.922, "c": 8.343, "beta": 101.73}, "sites": [["Ba", "4e", 0.0127, 0.158, 0.369], ["Ba", "4e", 0.1094, 0.6319, 0.6614], ["Ba", "4e", 0.2639, 0.0828, 0.0591], ["Ba", "4e", 0.2692, 0.0126, 0.5526], ["Ba", "4e", 0.3667, 0.638, 0.4064], ["Ba", "4e", 0.4863, 0.6665, 0.9716], ["Sb", "4e", 0.2602, 0.2481, 0.2362], ["B", "4e", 0.0565, 0.0062, 0.7687], ["B", "4e", 0.2378, 0.7206, 0.0292], ["B", "4e", 0.4712, 0.5315, 0.7337], ["S", "4e", 0.0797, 0.0184, 0.2415], ["S", "4e", 0.0931, 0.0856, 0.7107], ["S", "4e", 0.1101, 0.2049, 0.0381], ["S", "4e", 0.1369, 0.7359, 0.3927], ["S", "4e", 0.1646, 0.5481, 0.348], ["S", "4e", 0.2282, 0.6346, 0.0334], ["S", "4e", 0.2632, 0.1537, 0.4163], ["S", "4e", 0.3358, 0.5563, 0.7319], ["S", "4e", 0.3493, 0.741, 0.6618], ["S", "4e", 0.4075, 0.2062, 0.1244], ["S", "4e", 0.4347, 0.4106, 0.3142], ["S", "4e", 0.4928, 0.5498, 0.207]], "relaxed_in": "HSEsol", "starting_structure": "a measured one from the Crystallography Open Database", "before_relaxation": {"space_group": "P2_1/c", "cell": {"a": 12.925, "b": 21.139, "c": 8.419, "beta": 101.74}, "sites": [["Ba", "4e", 0.0126, 0.159, 0.3737], ["Ba", "4e", 0.1091, 0.6313, 0.6559], ["Ba", "4e", 0.2638, 0.0829, 0.0563], ["Ba", "4e", 0.2687, 0.0124, 0.5466], ["Ba", "4e", 0.3694, 0.6373, 0.403], ["Ba", "4e", 0.4865, 0.667, 0.9672], ["Sb", "4e", 0.2602, 0.2471, 0.2368], ["B", "4e", 0.0562, 0.0051, 0.7679], ["B", "4e", 0.2359, 0.7206, 0.0245], ["B", "4e", 0.4715, 0.5309, 0.734], ["S", "4e", 0.0785, 0.0196, 0.2357], ["S", "4e", 0.0914, 0.0843, 0.7092], ["S", "4e", 0.1116, 0.2049, 0.0375], ["S", "4e", 0.1332, 0.7378, 0.3924], ["S", "4e", 0.1647, 0.5492, 0.3426], ["S", "4e", 0.2311, 0.6351, 0.0287], ["S", "4e", 0.2633, 0.1532, 0.4149], ["S", "4e", 0.3364, 0.5559, 0.7263], ["S", "4e", 0.3461, 0.7396, 0.6566], ["S", "4e", 0.4083, 0.2063, 0.1268], ["S", "4e", 0.4335, 0.4127, 0.3144], ["S", "4e", 0.4939, 0.5497, 0.2012]]}}, "measured": ["The calculation began from the structure of COD 4342932 (Li et al., Inorganic Chemistry, 2015, doi:10.1021/acs.inorgchem.5b00189)."], "notes_on_the_results": {"notes": ["Relaxed Ba₆SbB₃S₁₂: space group P2_1/c, 88 atoms in the primitive cell, 24.87 Å³ per atom, 4.14 g/cm³", "Neighbours: Ba1 has 9 S at 3.06 to 3.76 Å. Ba2 has 9 S (8 at 3.15 to 3.35 and 1 at 3.83 Å) [1 more S at 4.41 Å]. Ba3 and Ba6 have 9 S at 3.12 to 3.51 Å. Ba4 has 8 S at 3.12 to 3.30 Å. Ba5 has 9 S at 3.07 to 3.57 Å. Sb has 3 S (1 at 2.43, 1 at 2.44 and 1 at 2.48 Å) [SbS₃ trigonal pyramid]. B1, B2 and B3 have 3 S at 1.79 to 1.82 Å. S1, S2, S11 and S12 have 1 B at 1.80 to 1.82 Å and 4 Ba at 3.12 to 3.39 Å. S3, S7 and S10 have 1 Sb at 2.43 to 2.48 Å and 4 Ba at 3.15 to 3.47 Å. S4, S5, S6 and S8 have 1 B at 1.79 to 1.81 Å and 5 Ba at 3.06 to 3.76 Å. S9 has 1 B at 1.81 Å and 5 Ba (4 at 3.07 to 3.24 and 1 at 3.83 Å). The shortest Ba–B distance is 3.44 Å and Ba–Sb 3.76 Å.", "Formation energy: −1.579 eV per atom, from bcc Ba (space group Im-3m), rhombohedral Sb (space group R-3m), α-rhombohedral B (space group R-3m) and orthorhombic S₈ (space group Fddd).", "Magnetism: no moments.", "r²SCAN had relaxed the crystal to 26.06 Å³ per atom.", "Band gap (HSEsol): 3.25 eV, indirect, from a point near k = (0.23, 0, −0.39) to a point near k = (0.17, 0, −0.16). At their nearest, the two edges' k-points lie 0.17 Å⁻¹ apart. The least direct gap is 3.27 eV, at a point near k = (0.17, 0, −0.16). On this structure r²SCAN's gap is 2.79 eV, and its least direct gap is 2.80 eV. Here k is in the reciprocal axes of the conventional cell."]}, "run_times": {"this_calculation": ["The learned potential PET-MAD, first guess at the structure, which DFT may not use (88 atoms): 20 s on 4 vCPUs (AMD EPYC).", "r²SCAN single point, 4 runs (88 atoms): from 13 s (4 k-points) to 70 s (24 k-points) on 16 vCPUs (AMD EPYC), summing to 3.1 min.", "r²SCAN relaxation (88 atoms, 6 k-points, 5 steps): 31 s on 16 vCPUs (AMD EPYC).", "HSEsol relaxation (88 atoms, 4 k-points, 6 steps): 51 min on 32 vCPUs (AMD EPYC).", "r²SCAN single point with band energies, 3 runs (88 atoms, 6 k-points): from 92 s (bands at 27 k-points) to 2.2 min (bands at 42 k-points) on 16 vCPUs, summing to 5.4 min.", "HSEsol single point with band energies (88 atoms, 3 k-points, bands at 3 k-points): 1.7 h on 32 vCPUs (AMD EPYC).", "Together these used 85 vCPU-hours."]}}